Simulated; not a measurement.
{"formula": "SrNi2Sn2", "space_group": "P4/nmm", "property": "surface energy and work function", "of": {"face": "(1 0 0)", "termination": "SrNi2Sn2, with SrNi2Sn2 at 2.24 Å beneath it as cut"}, "method": {"name": "r²SCAN on a slab", "program": "dft", "known_error": "In our r²SCAN tests, work functions were 0.2 eV too low on average and up to 0.7 (37 faces of 16 crystals), and five elements' mean surface energies within 21% of measurement; compounds' are untested."}, "notes": ["The slab has no spin, so any moment that Ni would take up at the face is left out.", "The surface stress is rough: in our test on one face of a metal, it went from 0.8 to 1.9 N/m with the mesh and the thickness.", "The cut breaks 13.0 Sr–Ni (3.36 to 3.44 Å), 13.0 Sr–Sn (3.42 to 3.47 Å), 8.7 Ni–Sn (2.56 to 2.60 Å) and 4.3 Sn–Sn (3.17 Å) bonds per nm², for the two new faces together.", "The slab is bare and stoichiometric. A learned potential (PET-OMat) chose its cut and starting positions, from which r²SCAN relaxed it, with its middle held. A reconstruction may have been missed, and no other thickness was tried.", "The values leave out spin–orbit coupling."], "values": {"surface_energy_J_per_m2": 0.96, "work_function_eV": 3.85, "tensile_surface_stress_averaged_over_directions_N_per_m": 1.5, "outer_atoms_move_out_from_slab_middle_A": {"Sr": 0.0, "Ni": {"least": -0.4, "greatest": -0.08}, "Sn": 0.14}}, "structure": {"origin_choice": 2, "cell": {"a": 4.483, "c": 10.31}, "sites": [["Sr", "2c", 0.25, 0.25, 0.2426], ["Ni", "2a", 0.75, 0.25, 0], ["Ni", "2c", 0.25, 0.25, 0.6279], ["Sn", "2b", 0.75, 0.25, 0.5], ["Sn", "2c", 0.25, 0.25, 0.8807]], "relaxed_in": "r²SCAN", "starting_structure": "a calculated one from the Open Quantum Materials Database", "slab": {"atoms": 30, "thickness_A": 13.4, "surface_cell": {"a": 4.48, "b": 10.31, "gamma": 90.0}}}, "ground_state": {"method": "r²SCAN", "program": "dft", "energy_above_hull_meV_per_atom": 22, "magnetic_order": "none"}, "run_times": {"this_property": ["The learned potential PET-OMat, first guess at the structure, which DFT may not use (10 atoms): 8 s on 4 vCPUs (Intel Xeon).", "The learned potential PET-OMat, screening and relaxations of candidate slabs, 4 runs (at most 112 atoms): from 31 s (1 face) to 6.7 min (13 faces) on 16 vCPUs, summing to 8.6 min.", "r²SCAN relaxation in a fixed cell, 6 runs (cell with vacuum): from 40 s (30 atoms, 36 k-points, 4 steps) to 4.3 min (60 atoms, 20 k-points, 4 steps) on 16 vCPUs (Intel Xeon), summing to 10 min.", "r²SCAN single point, 11 runs: from 12 s (10 atoms, 1,183 k-points) to 3.5 min (60 atoms, 35 k-points, cell with vacuum) on 16 vCPUs, summing to 10 min.", "Together these used 7.7 vCPU-hours.", "These runs were for 6 cuts of its faces together."]}}